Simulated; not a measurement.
{"formula": "Sm2O2(CO3)", "space_group": "Cmcm", "property": "relaxed structure and formation energy", "method": {"name": "r²SCAN", "program": "our DFT code", "known_error": "On compounds of trivalent lanthanides with 4f in the core in our tests, it missed measured volumes by 1.5% and five formation enthalpies by 0.1 eV per atom on average. Its competing phases and elements may have used any of our builds. Put on one zero, their energies agreed within 0.13 meV per atom in nine of ten, but about one magnetic run in fifty ended in another state."}, "notes": ["A learned potential took the relaxation's first steps, and DFT finished it. No distortion of lower symmetry was looked for, except any that an order of spins or orbitals brings, so the crystal may be unstable against one.", "The hull is built from a list of measured and predicted phases of these elements, in the same method. Most of those were relaxed by a learned potential and then loosely by DFT, which in a few left the potential's cell as it was.", "A label such as O1 counts that element's sites, in the structure's order.", "Sm is calculated as trivalent, with its 4f electrons held in the core, so their moment and levels are left out. Its PAW file is pslibrary's, regenerated with an added f projector that was set by agreement with VASP.", "Holding 4f in the core leaves false steps in formation energy from one lanthanide to the next. In our tests against measurement, and relative to La₂O₃, the sesquioxides in plain r²SCAN are bound too weakly by 0.4 eV for each Pr, 0.25 for Nd and 0.1 for Sm, and too strongly by up to 0.1 for Tb to Er and 0.2 for Tm. Gd's and Lu's, with 4f in the valence, are 0.15 and 0.2 too weak on that scale. The steps are smaller in alloys. The energy above the hull mostly cancels these steps. A frozen 4f shell overstates the lanthanides' contraction. In our r²SCAN tests against measured cells, insulators' volumes were typically 2% too large with Pr or Nd and 1 to 2% too small with Dy to Tm, against 0.5% too large with Y, La or Lu. Sm's empty 4f level may really lie below the conduction band, and narrow the gap.", "The gap in r²SCAN is usually too narrow, unless a real 4f level lies inside it."], "structure": {"cell": {"a": 3.863, "b": 6.961, "c": 15.445}, "sites": [["Sm", "8f", 0, 0.1648, 0.0944], ["C", "4c", 0, 0.4274, 0.25], ["O", "4c", 0, 0.2449, 0.25], ["O", "8f", 0, 0.1641, 0.5578], ["O", "8f", 0, 0.4852, 0.6763]], "relaxed_in": "r²SCAN", "before_relaxation": {"source": "a guess, made by putting other elements into another crystal's structure, and relaxing or resizing it with learned potentials", "space_group": "Cmcm", "cell": {"a": 3.87, "b": 6.957, "c": 15.494}, "sites": [["Sm", "8f", 0, 0.1648, 0.094], ["C", "4c", 0, 0.4264, 0.25], ["O", "4c", 0, 0.243, 0.25], ["O", "8f", 0, 0.1645, 0.5575], ["O", "8f", 0, 0.4862, 0.6762]]}}, "values": {"formation_energy_eV_per_atom": -3.023, "energy_above_hull_meV_per_atom": 0, "band_gap_eV": 4.56, "gap_is_direct": true, "least_direct_gap_eV": 4.56, "density_g_per_cm3": 6.28, "volume_Å3_per_atom": 12.98, "magnetic_order_without_4f_moments": "none", "dimensions_of_bonding": 3, "is_polar": false, "nearest_neighbours_Å": {"C–O": 1.27, "Sm–O": 2.34}, "neighbours": {"Sm": "8 O at 2.34 to 2.75 Å [SmO₈ cube]", "C": "3 O (1 at 1.27 and 2 at 1.29 Å)", "O1": "1 C at 1.27 Å and 2 Sm at 2.47 Å", "O2": "4 Sm (2 at 2.34, 1 at 2.35 and 1 at 2.36 Å)", "O3": "1 C at 1.29 Å and 3 Sm (2 at 2.53 and 1 at 2.75 Å)"}, "shortest_distances_of_other_pairs_Å": {"Sm–C": 3.02, "Sm–Sm": 3.69}, "lowest_mixture_of_other_formulas": [{"formula": "Sm2(CO3)3", "space_group": "I2_13", "share_of_atoms": 0.583, "formation_energy_eV_per_atom": -2.438, "structure_is_by_analogy": true}, {"formula": "Sm2O3", "space_group": "Ia-3", "share_of_atoms": 0.417, "formation_energy_eV_per_atom": -3.729, "structure_is_from": "the Materials Project"}], "energy_above_that_mixture_meV_per_atom": -47}, "notes_on_the_results": {"notes": ["Through its 8 O, Sm shares edges with 9 Sm and 1 C, and corners with 1 Sm and 2 C. Through its 3 O, C shares edges with 2 Sm, and corners with 4 Sm.", "The formation energy is relative to rhombohedral Sm, graphite and O₂ molecules.", "Another structure of this formula, one built by analogy with a form of Dy₂CO₅, in space group Ama2, lies 2 meV per atom above the crystal, which counts as a tie, and has nearly the same volume.", "The relaxed crystal is itself among the listed phases, one built by analogy with a form of Nd₂CO₅.", "No moments survive from a start with parallel spins.", "The band gap is direct, at a point near k = (0.3, 1, 0). Here k is in the reciprocal axes of the conventional cell."]}, "run_times": {"relaxation_and_ground_state": ["The learned potential PET-OMat, first guess at the structure, which DFT may not use (16 atoms): 7 s on 4 vCPUs (Intel Xeon).", "Our DFT code, r²SCAN single point, 2 runs (16 atoms): 15 s (48 k-points, spin-polarised) and 21 s (192 k-points) on 4 vCPUs (Intel Xeon).", "Our DFT code, r²SCAN relaxation (16 atoms, 48 k-points, 6 steps): 19 s on 4 vCPUs (Intel Xeon).", "Our DFT code, r²SCAN single point with band energies (16 atoms, 48 k-points, bands at 89 k-points): 13 s on 16 vCPUs (Intel Xeon).", "Our DFT code, r²SCAN single point with band energies, 2 runs (16 atoms, 48 k-points): 10 s (bands at 14 k-points) and 14 s (bands at 21 k-points) on 4 vCPUs (Intel Xeon).", "Together these used 9.2 vCPU-minutes."]}}